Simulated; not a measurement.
{"formula": "BiB2O4(OH)", "space_group": "P3_1", "property": "lattice thermal conductivity", "of": {"temperature_K": 600}, "method": {"name": "the phonons' Boltzmann equation with three-phonon, four-phonon and isotope scattering, and wave-like tunnelling between branches, on forces from r²SCAN", "program": "The DFT code, phono3py 4.13 and FourPhonon 1.3, with our own scripts for the force constants", "known_error": "In our tests near 300 K, some in PBEsol, crystals that were too anharmonic for this method or had imaginary modes came out at 0.3 to 4 times the measured value."}, "notes": ["The crystal is taken as perfectly ordered, and any mixing of its elements on one kind of site, as in a solid solution, would usually lower the conductivity, and greatly if their masses differ widely.", "Wavevectors q are in the reciprocal axes of the conventional cell.", "The vibrations are calculated without spin–orbit coupling, which can shift them with such heavy atoms.", "The remaining notes are on the crystal's structure and ground state.", "With spin–orbit coupling a gap in r²SCAN is usually too narrow, so it needn't be nearer the real one than the gap without."], "caution": "Some of these results are doubtful; see the notes after them.", "values": {"conductivity_W_per_m_K": null}, "structure": {"cell": {"a": 6.688, "c": 6.681}, "sites": [["Bi", "3a", 0.0505, 0.4328, 0], ["H", "3a", 0.5681, 0.2388, 1.0093], ["B", "3a", 0.1105, 0.103, 0.402], ["B", "3a", 0.3899, 0, 0.2156], ["O", "3a", 0.0125, 0.0677, 0.9293], ["O", "3a", 0.1335, 0.3353, 0.4081], ["O", "3a", 0.144, 0.5765, 0.6929], ["O", "3a", 0.3405, 0.1487, 0.3438], ["O", "3a", 0.5455, 0.3968, 0.7694]], "relaxed_in": "r²SCAN", "starting_structure": "a calculated one from the Materials Cloud three-dimensional crystals database, as copied in the data set Massive Atomic Diversity"}, "ground_state": {"method": "r²SCAN", "program": "dft", "energy_above_hull_meV_per_atom": 5, "magnetic_order": "none"}, "notes_on_the_results": {"notes": ["The conductivity isn't settled, since the calculation gives its phonons a mean width of 10.1% of their frequencies, which is too wide for the method, whose limit is 8%. That width may be the method's error, since the crystal has stiff bonds, with phonons up to 3587 cm⁻¹, and where such bonds swing, as in a molecular ion, this method can overstate four-phonon scattering. Without four-phonon scattering, whose calculated rates are unsure once they are so high, the mean width would be 5.0%. The fitted force constants give no imaginary phonon.", "The solution itself came to 1.36 W/(m K), as a mean over directions. That and the figures below may be far off, and count as no values. In our tests, crystals that were too anharmonic mostly came out at 0.4 to 0.9 times their measured conductivities, but CuI at 4 times. The force constants were fitted to the forces in 92 randomly displaced supercells, with Born charges found by perturbation theory with r²SCAN.", "By direction, the solution came to 1.13 W/(m K) in the plane of a and b, and 1.82 along c.", "The heat capacity is 3.44 MJ/(m³ K). In displacements as large as classical thermal motion's, the cubic forces are 17% of the harmonic ones. The strongest bonds set that figure, which says little of a loosely held atom. Over all the modes, most of which carry little heat, the phonons' widths are on average 10.1% of their frequencies, and would be 5.0% without four-phonon scattering. Four-phonon collisions make 26% of the scattering of those that carry the heat.", "Half of the heat is carried by phonons below 183 cm⁻¹, and nine tenths below 638, in a spectrum that reaches 3587 and whose widest gap runs from 1245 to 3528. Half is carried by free paths of over 0.91 nm, in modes that hold 2.6% of the heat capacity. Half is carried by phonons that are faster than 2.1 km/s, and half by those that live longer than 0.35 ps. These medians follow whichever modes still carry the heat, so more scattering can raise them.", "By frequency, in steps of 100 cm⁻¹ from zero, the shares of the heat are 42, 9, 12, 5, 16, 4, 7 and 1%, with 4% above 800. By branch, counted from the lowest at each wavevector, the first 6 carry 12, 13, 13, 1, 2 and 2%, and the other 75 together 58%.", "These are the 8 modes with the largest shares of the heat on this mesh of 343 wavevectors, each with its number of equivalent wavevectors, its frequency, speed and lifetime, and their joint share: branch 3 at q = (1/7, 0, 0), ×6, 43 cm⁻¹, 4.3 km/s, 3.0 ps, 7.4%; branch 2 at q = (1/7, 0, 0), ×6, 26 cm⁻¹, 2.9 km/s, 6.1 ps, 6.6%; branch 3 at q = (0, 0, 1/7), ×2, 38 cm⁻¹, 4.2 km/s, 4.1 ps, 2.9%; branch 1 at q = (1/7, 0, 1/7), ×6, 28 cm⁻¹, 2.3 km/s, 4.3 ps, 2.5%; branch 1 at q = (1/7, 0, 0), ×6, 21 cm⁻¹, 2.3 km/s, 3.2 ps, 2.2%; branch 2 at q = (0, 1/7, 1/7), ×6, 33 cm⁻¹, 2.6 km/s, 2.1 ps, 1.5%; branch 1 at q = (0, 1/7, 1/7), ×6, 27 cm⁻¹, 2.2 km/s, 2.6 ps, 1.4%; branch 1 at q = (0, 0, 1/7), ×2, 12 cm⁻¹, 2.5 km/s, 5.3 ps, 1.4%. The modes nearest Γ also stand for the longer waves that the mesh misses, so their shares, and those of the lowest frequencies, depend on the mesh. The four-phonon rates are sampled at random, so the lifetime and share of a mode that is scattered mostly that way can be far off.", "It would be 13% higher without four-phonon scattering, the same with one isotope of each element, and the same by relaxation times. Tunnelling between modes gives 71% of it, or 0.96 W/(m K), which is left out of the shares of the heat above. Our own correction for the longest sound waves, which phono3py's mesh samples poorly, gives 3% of the conductivity. In grains of 100 nm, whose walls scatter every phonon, it is 1.34 W/(m K), or 99% as much. That includes 0.96 W/(m K) of tunnelling, which was calculated again with the walls' scattering added to the modes' widths. Of the heat in those grains, tunnelling aside, half is carried below 208 cm⁻¹ and nine tenths below 648, and the lowest three branches carry 34%. With tunnelling, the conductivity within such a grain is 1.11 W/(m K) along a, 1.11 along b and 1.80 along c. Tunnelling isn't calculated again for the mean values without four-phonon scattering and with one isotope of each element, but is held at 0.96 W/(m K).", "By the fitted force constants, the lowest optical mode at Γ is 55 cm⁻¹, moving the atoms mostly perpendicular to c, with 89% of its kinetic energy on Bi; and the lowest mode of the waves that double the cell, at L, is 42 cm⁻¹, with 92% of its kinetic energy on Bi. A mode can be low because its atoms are heavy, so these shares needn't show which atom is held most loosely.", "At 600 K its phonons are strongly damped. Heat then also shifts their frequencies, which is left out, and can change the value by a third or more. The widths and the four-phonon share may be too high, and the conductivity too low, since the crystal has stiff bonds, with phonons up to 3587 cm⁻¹, and where such bonds swing, as in a molecular ion, this method can overstate four-phonon scattering. Hydrogen's zero-point motion is large, and its effect on the force constants is left out. In our test, r²SCAN gave LiH 1.5 times its measured conductivity, and NaH 3 times a pressed pellet's.", "A separate calculation of its harmonic spectrum, by frozen waves, found no imaginary mode at its own wavevectors.", "The remaining notes are on the crystal's structure and ground state.", "Without spin–orbit coupling, a wide gap in r²SCAN of an oxide of Bi is typically within about 10% of the measured edge of absorption."]}, "run_times": {"this_property": ["Drawing of randomly displaced supercells: 4 s on 4 vCPUs (AMD EPYC).", "r²SCAN single point, 84 runs: from 9 s (135 atoms, 2 k-points) to 21 s (135 atoms, 2×2×2 k-mesh) on 16 vCPUs (AMD EPYC), summing to 17 min.", "r²SCAN single point, 12 runs (81 atoms, 4 k-points): 16 to 31 s each on 4 vCPUs (AMD EPYC), summing to 5.2 min.", "r²SCAN DFPT permittivity and Born charges with their ground state (27 atoms, 4×4×4 k-mesh, further k-points of its own for the field's response): 17 s on 16 vCPUs (AMD EPYC).", "phono3py and FourPhonon, phonon Boltzmann transport with three-phonon scattering and randomly sampled four-phonon processes, after a fit of force constants to given forces (27 atoms, 343 three-phonon q-points): 12 min on 16 vCPUs (AMD EPYC).", "Together these used 8.2 vCPU-hours."]}}